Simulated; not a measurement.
{"property": "binding of a point defect to a dislocation", "host": "ZnS", "host_structure": "zinc-blende", "dislocation": "30° Shockley partial", "burgers_vector": "1/6⟨112⟩, 2.20 Å long", "line": "⟨110⟩", "glide_plane": "{111}", "core": "S core", "form": "glide set, unreconstructed", "defect": "N in place of S", "series": ["Substitutes for S, and its vacancy, at the 30° Shockley partial (S core) in ZnS, by defect", "N in place of S at the dislocations of ZnS, by dislocation"], "definition": "The defect's energy in the perfect crystal less that at its best place found at the core, each over the same cell without it, so that a positive value means attraction. The defect is defined by the atoms added and removed, and may take any shape. The main value has the Fermi level at the middle of each method's own gap, and on each side the charge that HSE06 makes stable there, among those found. The cores' own bands keep their filling.", "cell": "A periodic cell of 576 atoms, 15.2 Å long along the line, has two straight dislocations of opposite sign, joined by a ribbon of intrinsic stacking fault. Each lies 18 Å from the nearest other, and the cell was strained to cancel its mean stress, except along the line. The two cores are chemically unlike, and can carry opposite charges, which shifts each one's electrostatic potential. One dislocation takes the defect.", "method": "Plane-wave PAW DFT in our DFT code, at 0 K, with no vibrations or spin–orbit coupling. Every run has a cutoff of 330 eV (the middle of its fade, and below the program's default for many elements) and Gaussian smearing of 0.01 eV. r²SCAN relaxed the structures, at its own lattice. The values in HSE06 and a dielectric-dependent r²SCAN hybrid (18.4% exact exchange, which is 1/ε∞ in r²SCAN) are single points on those. Each supercell's energy follows our DFT code's search for lower electronic states, magnetic ones included. The reference is a perfect supercell of 576 atoms with the same length along the line. Forces are under 0.02 eV/Å, at the k-point (¼, ¼, ¼). Charged cells have Kumagai and Oba's correction, with r²SCAN's static permittivity (a mean of 8.5), and the two cells are aligned by the potential at the atoms farthest from the cores. A charge counts only where our own test finds its carriers bound to the defect, and not spread through the cell or along a core. A carrier that only a hybrid's own relaxation would trap is missed.", "search": "At the core the learned potential PET-MAD made 55 relaxations, from unlike sites and from random leaps. At each charge of the main search another learned potential relaxed 32 starts. DFT relaxed 34 structures: the lowest of those and some sites picked for their strain or bonding, and at other charges its own lowest and some with a bond opened, and some for their likeness to the crystal's best. The perfect crystal was searched likewise, with 5 in DFT.", "known_errors": "This kind of calculation missed its small check against measurements. In Si, r²SCAN binds neutral O 44% and neutral B 90% more strongly than measured, and neutral Au 53% more weakly, though measurements average over sites. A weaker check of sites, mostly against images of nitride alloys, passed with 9 of 10: in eight cases in GaN, AlN and diamond (four from one experiment) r²SCAN puts the solute on the observed side of the core, as its size alone would, and in GaN it picks the dislocation that gathers more Al, but not the one that gathers more Mg. Binding energies in other hosts, and the charge levels, are unchecked. In 15 repeats, a cell with 1.8 times the atoms changed r²SCAN's binding by 0.025 eV (3%) on average, and by up to 0.08 eV (20%) for a charged dopant in GaAs. In 5, a longer line changed it by 0.016 eV (1%) on average. In 29 random cases, two searches from different seeds, one twice as wide and neither with exchanges of atoms, gave main values within 0.05 eV in 25. For a vacancy and an interstitial in SiC they differed by 0.6 and 0.7 eV (19 and 66%). In 6 cases the energy at some charge differed by over 0.1 eV, so the other charges and the levels are less sure. On 67 bindings in 14 semiconductors, r²SCAN in VASP differed by 0.024 eV (2%) on average, and at most by 0.18 eV (43%), for Cu in InP. That leaves out five in which VASP ended in another spin state, and those in which it gave no value. In 58 tests of r²SCAN, PBEsol and RPBE on small cells, these settings gave forces within 0.5% of those at 600 eV with the default cores.", "doubts": ["A charged defect's binding here includes the electrostatic potential of a charged line, which depends on the distance to the other core, and in a real crystal on its screening.", "Some of these results are doubtful; see the notes after them."], "charge": {"at_the_core": 1, "in_the_perfect_crystal": -1}, "binding_energy_eV": {"r²SCAN": -0.38, "HSE06": 0.13, "dielectric-dependent r²SCAN hybrid": -0.13}, "agreement": "They disagree on the sign. They span 0.51 eV, or 239% of their mean size.", "by_charge": {"+3": {"r²SCAN at the core": "1 S + 3 Zn at 1.79–2.08 Å, 0.0 μB, but not stable while the clean core is neutral, so the core itself may hold these carriers", "r²SCAN in the perfect crystal": "not calculated"}, "+2": {"r²SCAN at the core": "1 S + 3 Zn at 1.79–2.09 Å, 1.0 μB, but not stable while the clean core is neutral, so the core itself may hold these carriers", "r²SCAN in the perfect crystal": "not calculated"}, "+1": {"r²SCAN at the core": "1 S + 3 Zn at 1.80–2.11 Å, 0.0 μB", "r²SCAN in the perfect crystal": "leaves holes in a band"}, "0": {"r²SCAN at the core": "3 Zn at 1.93 Å, 1.0 μB", "r²SCAN in the perfect crystal": "4 Zn at 1.95–1.96 Å, 1.0 μB", "binding_eV": {"r²SCAN": 1.02, "HSE06": 1.43}}, "−1": {"r²SCAN at the core": "4 Zn at 1.92–1.96 Å, 0.0 μB", "r²SCAN in the perfect crystal": "4 Zn at 1.95 Å, 0.0 μB", "binding_eV": {"r²SCAN": -0.41, "HSE06": -0.44}}}, "charge_levels": {"about": "Transitions between the charges that count, in eV above the perfect crystal's valence edge, so with no shallow, hydrogen-like ones. HSE06 has only the charges that r²SCAN makes stable, or nearly so, in or near its gap, at the core or in the crystal. The core's are given only within the window in which the clean core stays neutral, as judged by the clean array's bands and by opening or forming a bond to trap two carriers, with like trials of one.", "r²SCAN": {"crystal's_gap": 2.71, "in_the_perfect_crystal": {"0/−1": 0.12}, "window": [0.99, 2.47], "at_the_core": {"+1/0": 1.19, "0/−1": 1.55}, "binding_eV_with_the_Fermi_level_at_the_window's_ends": [0.35, -0.41]}, "HSE06": {"crystal's_gap": 3.38, "in_the_perfect_crystal": {"0/−1": 0.15}, "window": [1.42, 3.14], "at_the_core": {"+1/0": 1.94, "0/−1": 2.01}, "binding_eV_with_the_Fermi_level_at_the_window's_ends": [0.67, -0.44]}}, "by_place": {"about": "r²SCAN's binding at each unlike place that it relaxed, with the charge −1 there and in the perfect crystal. It leaves out 2 where the defect didn't hold that charge or the other dislocation changed, which may be lower.", "columns": ["x from the core's middle (Å)", "y", "the clean site's volume (% over the crystal's)", "nearest atoms", "binding (eV)"], "rows": [[-9.4, -9.4, 0.1, "4 Zn at 1.95 Å", -0.02, "between the dislocations"], [3.6, -0.1, -1.2, "4 Zn at 1.92–1.96 Å", -0.41], [1.5, -3.3, -2.3, "4 Zn at 1.92–1.97 Å", -0.41], [-1.8, -3.2, -2.0, "4 Zn at 1.92–1.96 Å", -0.44], [2.2, 3.0, 2.2, "4 Zn at 1.94–1.98 Å", -0.49], [0.3, -0.2, 10.1, "4 Zn at 1.91–1.98 Å", -0.53], [-2.8, -0.1, -2.0, "4 Zn at 1.91–1.99 Å", -0.54]]}, "structures_in_r²SCAN": {"about": "Of the main states. Atoms are given in Å from the guest, with z along the line, and at the core y normal to {111}. The crystal's nearest neighbours are 2.33 Å apart. A Löwdin charge depends on its basis, and suits only a comparison of the two places.", "clean_core": {"period_ang": 3.81, "in_7.62_ang_of_line": {"rings_of_3_4_5_or_7_atoms": {}, "atoms_without_their_four_usual_neighbours": {"S bonded to 3 Zn": 2}}, "shortest_and_longest_bonds_ang": {"Zn–S": [2.24, 2.51]}, "least_and_greatest_bond_angle_deg": [86, 135]}, "at_the_core": {"ang_from_the_core's_middle": 0.5, "side": "level with its middle", "clean_site's_Voronoi_volume_percent_over_the_crystal's": 10.1, "clean_site's_neighbours": {"Zn": 3}, "electron's_potential_energy_at_the_clean_site_over_the_far_atoms'_eV": 1.51, "nearest_atoms": "1 S + 3 Zn at 1.80–2.11 Å", "ang_off_its_site": 1.39, "host_atoms_that_moved_over_0.3_bonds": 1, "Lowdin_charge_e": -1.21, "moment_added_to_the_cell_muB": 0.0, "charge_correction_eV": 0.1, "atoms": ["N 0.00 0.00 0.00", "S 0.07 0.05 1.79", "Zn -1.77 0.86 -0.41", "Zn 0.04 -1.93 -0.66", "Zn 1.66 0.80 -1.02", "S 3.27 0.13 0.59", "Zn 2.13 0.95 2.42", "S 1.22 -3.06 0.99", "S -3.21 0.21 1.36", "Zn 0.08 -2.17 2.78", "S -2.12 -2.88 -0.63", "S -1.67 3.25 -0.11", "S -3.02 0.24 -2.34", "Zn -2.03 0.98 3.19", "S 1.66 3.15 -1.66", "S 1.09 -2.87 -2.64", "Zn 0.55 4.01 0.17", "Zn -3.24 -2.11 1.27", "Zn 3.35 -2.17 0.83", "S 0.06 0.12 -4.17"]}, "in_the_perfect_crystal": {"nearest_atoms": "4 Zn at 1.95 Å", "ang_off_its_site": 0.0, "host_atoms_that_moved_over_0.3_bonds": 0, "Lowdin_charge_e": -1.64, "moment_added_to_the_cell_muB": 0.0, "charge_correction_eV": 0.08, "atoms": ["N 0.00 0.00 0.00", "Zn 0.00 -1.95 0.00", "Zn -0.92 0.65 1.59", "Zn 1.84 0.65 0.00", "Zn -0.92 0.65 -1.60", "S 1.07 -3.06 1.86", "S -3.23 0.01 1.88", "S 1.07 -3.06 -1.86", "S -3.23 0.01 -1.88", "S -1.08 3.04 1.88", "S 3.24 0.01 -1.86", "S -1.08 3.04 -1.88", "S 3.24 0.01 1.86", "S 2.17 3.04 0.00", "S -2.15 -3.06 0.00", "S -0.01 0.01 3.75", "S -0.01 0.01 -3.75"]}}, "notes_on_the_results": {"doubts": ["r²SCAN's value is between the two unlike charges that HSE06 makes stable. Between its own stable charges it's -0.22 eV."]}, "run_times": ["r²SCAN relaxation of the host alone in the dipole's cell, with a search for lower electronic states, in our DFT code (576 atoms): 43 s on one H100.", "a search of a defect's sites and shapes, with the learned potential PET-MAD, 2 runs (576 atoms): 205 to 364 s each on 16 vCPUs (AMD EPYC).", "r²SCAN relaxation of the defect in the dipole's cell, with a search for lower electronic states, in our DFT code, 34 runs (576 atoms): 41 to 317 s each on one H100.", "relaxations with a learned potential, and not DFT, 8 runs (576 atoms): 5 to 19 s each on one shared H100.", "r²SCAN relaxation of the host after the guest has left, in the dipole's cell, with a search for lower electronic states, in our DFT code, 8 runs (576 atoms): 44 to 73 s each on one H100.", "HSE06 single point of the defect in the dipole's cell, with a search for lower electronic states, in our DFT code, 5 runs (576 atoms): 92 to 101 s each on one H100.", "HSE06 single point of the host alone in the dipole's cell, with a search for lower electronic states, in our DFT code (576 atoms): 93 s on one H100.", "r²SCAN relaxation of carriers that the clean core traps, in the dipole's cell, with a search for lower electronic states, in our DFT code, 7 runs (576 atoms): 48 to 412 s each on one H100.", "HSE06 single point of carriers that the clean core traps, in the dipole's cell, with a search for lower electronic states, in our DFT code, 3 runs (576 atoms): 89 to 92 s each on one H100.", "dielectric-dependent r²SCAN hybrid single point of the defect in the dipole's cell, with a search for lower electronic states, in our DFT code (576 atoms): 137 s on one H100.", "dielectric-dependent r²SCAN hybrid single point of the host alone in the dipole's cell, with a search for lower electronic states, in our DFT code (576 atoms): 127 s on one H100.", "r²SCAN relaxation of the host alone in the perfect supercell, with a search for lower electronic states, in our DFT code (576 atoms): 36 s on one H100.", "r²SCAN relaxation of the defect in the perfect supercell, with a search for lower electronic states, in our DFT code, 5 runs (576 atoms): 41 to 108 s each on one H100.", "HSE06 single point of the defect in the perfect supercell, with a search for lower electronic states, in our DFT code, 2 runs (576 atoms): 99 to 143 s each on one H100.", "HSE06 single point of the host alone in the perfect supercell, with a search for lower electronic states, in our DFT code (576 atoms): 92 s on one H100.", "dielectric-dependent r²SCAN hybrid single point of the defect in the perfect supercell, with a search for lower electronic states, in our DFT code (576 atoms): 129 s on one H100.", "dielectric-dependent r²SCAN hybrid single point of the host alone in the perfect supercell, with a search for lower electronic states, in our DFT code (576 atoms): 130 s on one H100."]}